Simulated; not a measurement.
{"formula": "Zn2VN3", "space_group": "Cmc2_1", "property": "point defect", "of": {"defect": "N vacancy", "site": ["N", "8b", 0.1524, 0.1803, 0.3869]}, "method": {"name": "r²SCAN supercell at one k-point, searched from several starting structures in PBEsol, corrected for its size, and set against HSE06's band edges", "program": "VASP 6.6.1, with our DFT code for the band edges and the permittivity, our DFT code for the search for higher spins, and pydefect 0.10.1 for the correction", "known_error": "Seven anion vacancies' levels were 0.6 eV from measured ones on average; formation energies were 0.5 eV off for Schottky and Frenkel pairs, nearly all in halides, and a like calculation of neutral oxygen vacancies was 0.8 eV off."}, "notes": ["Charges from +3 to −1 were calculated, in a supercell of 72 atoms whose images lie 9.5 Å apart. There, at one mean-value k-point, away from Γ, VASP relaxed eleven defect structures with PBEsol, and then, with r²SCAN, the best at each charge that the defect held. A relaxation stops, often at its first step in the second functional, once it is predicted to gain under 4 meV more in the first or 8 meV in the second, and that gain is counted. One that runs out of steps may have up to 50 meV left. The size correction (after Kumagai and Oba) uses a static permittivity of 14.6 to 17.3 by axis. Of two sites it is on the one that is lowest at a charge of +3, by 1.20 eV in PBEsol. Its other charges were started only there, and on another site its levels may differ.", "The remaining notes are on the crystal's structure and ground state.", "The gap in r²SCAN is typically 20 to 30% too narrow, by our tests."], "caution": "Some of these results are doubtful; see the notes after them.", "values": {"host_band_gap_eV": 2.35, "stable_charges": null, "transition_levels": [{"charges": "+3/+2", "above_valence_band_eV": 0.14, "below_conduction_band_eV": 2.2}, {"charges": "+2/+1", "above_valence_band_eV": 0.8, "below_conduction_band_eV": 1.55}, {"charges": "+1/0", "above_valence_band_eV": null, "below_conduction_band_eV": null}, {"charges": "0/-1", "above_valence_band_eV": null, "below_conduction_band_eV": null}], "formation_energy_with_fermi_level_at_valence_band_top_eV": {"+3": -0.63, "+2": -0.49, "+1": 0.31, "0": null, "-1": 4.13}, "formation_energy_with_fermi_level_in_mid_gap_eV": 1.48, "growth_for_these_energies": {"chemical_potentials_from_elements_at_0_K_eV": {"N": -0.43}, "in_equilibrium_with": ["elemental Zn", "solid VN from the Materials Project"]}, "unpaired_electrons": {"+3": 0, "+2": 1, "+1": 0, "0": null, "-1": 2}, "capture_of_a_carrier": {"charge_before": 2, "captures": "electron", "zero_phonon_line_eV": 1.55, "relaxation_energy_eV": 0.72, "mean_phonon_energy_meV": 30, "huang_rhys_factor": 24.0, "classical_barrier_to_nonradiative_capture_eV": 0.24, "emission_peak_if_radiative_eV": 0.83, "emission_width_at_300_K_eV": 0.48}}, "structure": {"cell": {"a": 9.475, "b": 5.555, "c": 5.225}, "sites": [["Zn", "8b", 0.1665, 0.1642, 0], ["V", "4a", 0, 0.337, 0.4885], ["N", "4a", 0, 0.3548, 0.8453], ["N", "8b", 0.1524, 0.1803, 0.3869]], "relaxed_in": "r²SCAN", "starting_structure": "a calculated one from the Materials Project"}, "ground_state": {"method": "r²SCAN", "program": "our DFT code", "energy_above_hull_meV_per_atom": 0, "magnetic_order": "none"}, "notes_on_the_results": {"notes": ["Aligned by the mean electrostatic potential, HSE06's valence-band top lies 0.55 eV below r²SCAN's, and its conduction-band bottom 0.35 eV above r²SCAN's, whose gap is 1.44 eV with the supercell's settings. Unless it is said below, a deep level stays put while those edges move, so its depth changes by that edge's shift.", "At a charge of +3, its nearest V (at first 1.77 Å away) moves by under 0.05 Å on average, and its 3 nearest Zn (at first 2.02 Å away) move about 0.45 Å outwards. At a charge of +2, with one unpaired electron and 72% of the atoms' spin on one V, its nearest V (at first 1.77 Å away) moves about 0.1 Å outwards, and its 3 nearest Zn (at first 2.02 Å away) move about 0.35 Å outwards. At a charge of +1, its nearest V (at first 1.77 Å away) moves by under 0.05 Å on average, and its 3 nearest Zn (at first 2.02 Å away) move about 0.1 Å inwards. At a charge of 0, with one unpaired electron and 67% of the atoms' spin on one V, its nearest V (at first 1.77 Å away) moves by under 0.05 Å on average, and its 3 nearest Zn (at first 2.02 Å away) move about 0.15 Å inwards. At a charge of −1, with two unpaired electrons and 67% of the atoms' spin on one V, its nearest V (at first 1.77 Å away) moves about 0.05 Å inwards, and its 3 nearest Zn (at first 2.02 Å away) move about 0.2 Å inwards.", "By these energies the crystal can't form from N₂ at 1000 K and 1 bar (−1.03 eV for N), so the growth that needs the least of that gas is taken, whether or not it is the best.", "Where a closed shell's last filled and first empty orbitals lay close in energy and were at least partly localised, our DFT code relaxed it in r²SCAN both without spin and as a triplet. For the charge of −1, where they lay 0.20 eV apart, the triplet was then relaxed in VASP too, and there it lies 1.05 eV lower than the closed shell once the spread carriers have moved with the band edges (0.35 eV lower before), and so takes its place. No state with opposed spins and no net moment was sought.", "At a charge of +2 the defect can capture an electron from the conduction-band bottom, which frees 1.55 eV. The atoms then move, by 6.5 amu^½ Å in mass-weighted distance, and give 0.72 eV to phonons, so the emission peaks at 0.83 eV. Of that relaxation, 0.11 eV is the correction for the cell's size, mostly for the ions' polarisation beyond it. The motion and its forces are only those within the cell. By the forces that set off that motion, the phonons' mean energy is 30 meV, and so the Huang–Rhys factor is 24. That makes the band 0.34 eV wide at half its height in the cold, and 0.48 eV at 300 K. The two states' parabolas cross 0.24 eV up, which is the classical barrier to capture without light. Any error in HSE06's gap passes into these energies. Stiff modes rule the phonons' mean energy, so the Huang–Rhys factor is a lower bound. In our tests in GaN, this method's emission peaks were 0.15 to 0.9 eV too low.", "That near the valence-band top, and at so high a charge, (+3/+2) may not lie in the gap at all, given the error of the correction for the cell's size.", "With the Fermi level near enough to the valence-band top its energy is below zero, so it would form until it had pushed the Fermi level back.", "The level (+3/+2) lies inside r²SCAN's own valence band, and would leave the gap if it moved with that edge to HSE06's. Each charge's spin was chosen at a k-point that splits degenerate levels, and in PBEsol unless another came close there or a triplet was run as above, so a higher one may be the true one.", "At some charges this defect may be lower with a carrier that traps itself beside it, since such a trap wasn't sought at every charge. So the values that this is likeliest to change aren't given, and the others are for the structures that were found."]}, "run_times": {"this_property": ["Our DFT code, r²SCAN single point (12 atoms, 72 k-points): 14 s on 4 vCPUs (Intel Xeon).", "Our DFT code, HSE06 single point with band energies (12 atoms, 5×5×5 k-mesh, bands at 5 k-points): 86 s on 16 vCPUs (AMD EPYC).", "Our DFT code, r²SCAN single point with band energies (12 atoms, 126 k-points, bands at 4 k-points): 11 s on 4 vCPUs (Intel Xeon 6975P-C).", "Our DFT code, r²SCAN DFPT Γ-point phonons, permittivity and Born charges with their ground state (12 atoms, 5×5×5 k-mesh, further k-points of its own for the field's response): 2.1 min on 4 vCPUs (Intel Xeon 6975P-C).", "pydefect, finite-size charge corrections, 17 runs: 2 to 4 s each on 4 vCPUs, summing to 40 s.", "Our DFT code, r²SCAN relaxation of a supercell's atoms, to compare its spins, 2 runs (71 atoms, 1 k-point): 43 s (2 steps) and 2.6 min (spin-polarised, 4 steps) on 4 vCPUs (Intel Xeon).", "Its runs, timed or not, include those on the perfect crystal, and any on an element, but not those behind its hull of competing phases."]}}